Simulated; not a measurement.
{"formula": "CaScAl4", "space_group": "F-43m", "property": "orbital make-up of the electronic states", "method": {"name": "r²SCAN, with Löwdin's projections of the states", "program": "our DFT code", "known_error": "In our tests on 61 crystals, our DFT code and VASP agreed within 0.05 eV on a centre and 1 point on a share nine times in ten, but another choice of orbitals often changes a share by 10 to 60% of itself, and typically moves a centre by 0.1 eV, or by 0.3 for an early metal's d and 0.7 for a metal's p."}, "notes": ["Our DFT code projects the states on free atoms' orbitals, made orthogonal by Löwdin's method, and our own script averages over energy, so counts and shares are approximate.", "A shell's centre is the mean energy of the middle 80% of its filled states, over all its element's atoms, and its marks are the means around their 10% and 90% points. Its count includes its share of the bonds, so a formally empty shell has one too.", "Energies are from the Fermi level, and states are counted down to −17 eV. A shell may have gaps between its marks, so its centre is a mean and needn't be a level. Weight in a distant band can pull a mark far out, and the centre too.", "Densities of states are of both spins, and are converged to about 5%, except beside narrow peaks and in dips. Those at the Fermi level are averaged over about 0.1 eV, so beside a steep edge they take in its tail.", "The rest of the states lies in shells that aren't named, such as most elements' outer s, or in no orbital, as between the atoms. Most metals' empty p shells aren't projected on, so their neighbours' counts and shares take in part of that weight.", "The empty d shell of Ca is projected on for the shares, and not for the counts.", "The d shells of Ca and Sc are wide enough to take in part of the neighbours' states, so their weight in the filled states and at the Fermi level can be too high."], "structure": {"cell": {"a": 7.761}, "sites": [["Ca", "4a", 0, 0, 0], ["Sc", "4c", 0.25, 0.25, 0.25], ["Al", "16e", 0.6246, 0.6246, 0.6246]], "relaxed_in": "r²SCAN", "starting_structure": "a calculated one from the Alexandria database"}, "values": {"filled_shells": {"Sc 3d": {"electrons_per_atom": 1.9, "centre_eV": -1.4, "lower_mark_eV": -4.3, "upper_mark_eV": -0.2}, "Al 3p": {"electrons_per_atom": 2.5, "centre_eV": -3.16, "lower_mark_eV": -7.2, "upper_mark_eV": -0.7}}, "states_at_the_fermi_level_per_eV_per_atom": 0.54, "mean_states_per_eV_per_atom_in_ranges_from_the_fermi_level": {"−1.5 to 0 eV": 0.47, "−0.3 to 0 eV": 0.45, "0 to 0.3 eV": 0.65, "0 to 1.5 eV": 0.46}, "shares_at_the_fermi_level_percent": {"Al 3p": 37, "Sc 3d": 36, "Ca 3d": 14, "the rest": 12}, "states_at_the_fermi_level_per_eV_per_atom_of_its_element": {"Ca 3d": 0.47, "Sc 3d": 1.19, "Al 3p": 0.3}}, "ground_state": {"method": "r²SCAN", "program": "our DFT code", "energy_above_hull_meV_per_atom": 45, "magnetic_order": "none"}, "notes_on_the_results": {"notes": ["Within 1.5 eV of the Fermi level the density of states, per eV and atom and averaged over about 0.1 eV, is highest (0.89) at the upper end of that range. Within 1.5 eV of the Fermi level it is lowest (0.27) at +1.15 eV."]}, "run_times": {"this_property": ["Our DFT code, r²SCAN single point with density of states, 2 runs (6 atoms, 8×8×8 k-mesh, 15×15×15 k-mesh for the density of states): 17 to 18 s each on 4 vCPUs (AMD EPYC).", "Of these, the runs added for the analysis of the shells (methods run: r²SCAN) used 68 vCPU-seconds.", "Of these, the runs added for the analysis of the Fermi level (methods run: r²SCAN) used 72 vCPU-seconds.", "A calculation may also rest on runs that weren't added for it."]}}